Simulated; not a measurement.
{"formula": "Ca4LaAu5", "space_group": "P4/mmm", "property": "relaxed structure and formation energy", "method": {"name": "r²SCAN", "program": "dft", "known_error": "On alloys and other crystals with few anions or none in our tests, it missed measured formation enthalpies by 0.05 eV per atom and volumes by 1.5% on average. Its competing phases and elements may have used any of our builds. Put on one zero, their energies agreed within 0.13 meV per atom in nine of ten, but about one magnetic run in fifty ended in another state."}, "notes": ["A learned potential took the relaxation's first steps, and DFT finished it. No distortion of lower symmetry was looked for, except any that an order of spins or orbitals brings, so the crystal may be unstable against one.", "The values with spin–orbit coupling rest on a further run, with no atom moved. All the others leave it out.", "The hull is built from a list of measured and predicted phases of these elements, in the same method. Most of those were relaxed by a learned potential and then loosely by DFT, which in a few left the potential's cell as it was.", "In our tests the cohesive energies of 22 transition metals missed by 0.4 eV per atom on average, and a compound carries its elements' errors in proportion.", "The states at the Fermi level are averaged over about 0.1 eV.", "A label such as Ca1 counts that element's sites, in the structure's order.", "The formation energy is relative to fcc Ca, double hcp La and fcc Au.", "Our list of phases has no other structure of this formula, so none was compared."], "structure": {"cell": {"a": 3.654, "c": 18.105}, "sites": [["Ca", "2g", 0, 0, 0.2063], ["Ca", "2g", 0, 0, 0.4022], ["La", "1a", 0, 0, 0], ["Au", "1d", 0.5, 0.5, 0.5], ["Au", "2h", 0.5, 0.5, 0.1045], ["Au", "2h", 0.5, 0.5, 0.3045]], "relaxed_in": "r²SCAN", "before_relaxation": {"source": "a calculated one from the Alexandria database", "space_group": "P4/mmm", "cell": {"a": 3.691, "c": 18.184}, "sites": [["Ca", "2g", 0, 0, 0.2055], ["Ca", "2g", 0, 0, 0.4022], ["La", "1a", 0, 0, 0], ["Au", "1d", 0.5, 0.5, 0.5], ["Au", "2h", 0.5, 0.5, 0.1027], ["Au", "2h", 0.5, 0.5, 0.3038]]}}, "values": {"formation_energy_eV_per_atom": -0.822, "energy_above_hull_meV_per_atom": 43, "cohesive_energy_eV_per_atom": 3.76, "band_gap_eV": 0.0, "states_at_fermi_level_per_eV_per_atom": 0.68, "unenhanced_sommerfeld_coefficient_mJ_per_K2_per_mol_of_atoms": 1.59, "density_g_per_cm3": 8.82, "volume_Å3_per_atom": 24.18, "magnetic_order": "none", "formation_energy_with_spin_orbit_eV_per_atom": -0.83, "band_gap_with_spin_orbit_eV": 0.0, "states_at_fermi_level_with_spin_orbit_per_eV_per_atom": 0.67, "dimensions_of_bonding": 3, "is_polar": false, "nearest_neighbours_Å": {"Ca–Au": 3.13, "La–Au": 3.2}, "neighbours": {"Ca1": "8 Au (4 at 3.14 and 4 at 3.17 Å), 5 Ca (1 at 3.55 and 4 at 3.65 Å) and 1 La at 3.73 Å", "Ca2": "8 Au at 3.13 Å and 6 Ca (1 at 3.54, 1 at 3.55 and 4 at 3.65 Å)", "La": "8 Au at 3.20 Å, 4 La at 3.65 Å and 2 Ca at 3.73 Å", "Au1": "8 Ca at 3.13 Å and 2 Au at 3.54 Å", "Au2": "4 Ca at 3.17 Å and 4 La at 3.20 Å", "Au3": "8 Ca (4 at 3.13 and 4 at 3.14 Å) and 6 Au (1 at 3.54, 1 at 3.62 and 4 at 3.65 Å)"}, "lowest_mixture_of_other_formulas": [{"formula": "CaAu", "space_group": "P2_1/m", "share_of_atoms": 0.6, "formation_energy_eV_per_atom": -0.853, "structure_is_by_analogy": true}, {"formula": "CaLaAu2", "space_group": "P2_1/m", "share_of_atoms": 0.4, "formation_energy_eV_per_atom": -0.883, "structure_is_by_analogy": true}], "energy_above_that_mixture_meV_per_atom": 43}, "notes_on_the_results": {"notes": ["The relaxed crystal is itself among the listed phases, one from Alexandria.", "No lower state came from starting with parallel spins."]}, "run_times": {"relaxation_and_ground_state": ["The learned potential PET-MAD, first guess at the structure, which DFT may not use (10 atoms): 17 s on 4 vCPUs (AMD EPYC).", "r²SCAN single point, 5 runs (10 atoms): from 11 s (128 k-points, light settings) to 23 s (392 k-points) on 4 vCPUs (AMD EPYC), summing to 78 s.", "r²SCAN relaxation (10 atoms, 162 k-points, 5 steps): 11 s on 16 vCPUs (AMD EPYC).", "r²SCAN single point with band energies (10 atoms, 256 k-points, bands at 124 k-points): 12 s on 16 vCPUs (AMD EPYC).", "r²SCAN single point with density of states (10 atoms, 98 k-points, 784-point k-mesh for the density of states): 16 s on 4 vCPUs (AMD EPYC).", "r²SCAN+SOC single point with density of states (10 atoms, 98 k-points, 784-point k-mesh for the density of states): 29 s on 16 vCPUs (AMD EPYC).", "Together these used 21 vCPU-minutes."]}}